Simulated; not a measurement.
{"title": "A matched pair for the selective deposition of Ru: Ru(EtCp)₂, with AcOH as the inhibitor, on Ru(0001) and on Ta₂O₅", "precursor": "Ru(EtCp)₂ [bis(ethylcyclopentadienyl)ruthenium]", "inhibitor": "AcOH [acetic acid]", "co-reactant": "H₂ [hydrogen]", "series": ["Selective deposition: Ru(EtCp)₂ [bis(ethylcyclopentadienyl)ruthenium], after each inhibitor, on two surfaces. The first is bare Ru(0001), and the second is amorphous Ta₂O₅ with 4.7 OH per nm²", "Selective deposition: Ru(EtCp)₂ [bis(ethylcyclopentadienyl)ruthenium], after AcOH [acetic acid], on two surfaces. The first is bare Ru(0001), and the second is each member in turn"], "method": "Plane-wave PAW DFT, on periodic slabs. Learned potentials quenched any glass and proposed the poses and paths, and r²SCAN+rVV10 refined the lowest, so it gives the structures, bond lengths and charges. The other functionals' energies are single points on those structures, with hybrids only where the slab has a gap. A lower pose or path may exist, and only a few sorts of first reaction were searched. On a layer those were up to three sorts at what is left of the surface, and one attack on the inhibitor.", "known_errors": "Such calculations failed our test of whether they predict a measured selectivity. A kinetic rule, which we fixed beforehand, turned their energies into a call of growth on one surface, on the other, or with no selectivity. It was right for 22 of 50 published cases (44%), where always saying “no selectivity” is right for 25. Of the 25 selective cases it got 6 and had 3 backwards, and it called 9 of the other 25 selective. Where all the functionals agreed it was right for 19 of 38. On 24 further cases it got 11, as does that same guess. This tests the slabs, the energies and that rule together, and says nothing of any one energy's accuracy. The simpler comparisons of rates that are given here weren't tested themselves, and neither they nor the methods' agreement should be read as a forecast of whether or where a film grows. Each surface is one small, ideal patch, which is taken to stay as it is. A rate is that of the most reactive site that was found, however scarce, so a face with few such sites can seem as reactive as one with many. Steps, grain boundaries, dirt, later reactions, the precursor's decomposition in the gas and the growth of nuclei are left out, so a ratio of first steps' rates isn't a film's selectivity. This method's transition states missed our check against measurements: r²SCAN+rVV10 put 18 of 19, mostly of small molecules on silicon and metals, lower against the gas than experiments do, and was off by 0.38 eV on average (76% of their mean size, or 3.7 decades in a rate at 250 °C), and rev-vdW-DF2 by 0.30 eV (59%). A second check judged r²SCAN+rVV10's mean errors by pass marks that we fixed beforehand. Its measurements are mostly of small molecules, and its desorptions mostly of weakly bound ones, near 200 K. The 55 free-energy barriers to desorption from metals were 22% off, mostly too high, which passes, but is no better than guessing one value for all (rev-vdW-DF2 was 30% off, mostly too low, and misses). Without Au and Ag r²SCAN+rVV10's error is 32%, which would miss. The 31 on bare oxides and graphite were 18% off, which passes (rev-vdW-DF2 was 29% off, and misses). The 20 prefactors of desorption were 1.5 decades off, mostly too high, which only just passes, but is no better than guessing one value for all. The 16 free-energy barriers to a first reaction on metals were 26% off, mostly too low, which misses (rev-vdW-DF2 was 26% off, mostly too low, and misses). The 14 free-energy barriers to a layer's decomposition on metals were 51% off, mostly too high, which misses, and is no better than guessing one value for all (rev-vdW-DF2 was 50% off, and misses). The worst was four times too high, in a perfect layer that left its fragments no free site, and 3 more layers gave no value. The 10 chances that a precursor reacts at a collision were 4.2 decades off, too high in 8, which misses, and is no better than guessing one value for all (rev-vdW-DF2 was 4.0 decades off, too high in 8, and misses). About half of those references are our estimates from the dose that saturates a face, whereas the calculation is for its best site. The 12 chances that H₂ or CH₄ reacts at a collision with a metal were 1.6 decades off, too high in 12, which passes (rev-vdW-DF2 was 1.0 decades off, too high in 10, and passes). The 43 full layers' densities were 27% off, which misses. On metals the outcome was right for 42 of 43 molecules that react on heating, and 18 of 27 that leave whole, which misses. Another 5 of its slowest cases hadn't ended. No rate was checked for a precursor of Mo, Ru or Hf, on a native oxide, or for any precursor on a layer. The Ta₂O₅ slab isn't in its lowest form. The values here count from the slab as it was prepared, unless they say otherwise.", "definitions": "Energies are electronic ones, in eV, with no zero-point term. A binding energy, a top and a reaction energy count from the surface and the molecule apart, and are negative where they lie lower. A reaction's top is its highest saddle, or what stands in for one, and its products may lie higher still. Its barrier is that top above the whole molecule's bound state, as it's given. No barrier was searched between that state and the gas or a path's start, so the desorption barrier is taken as the binding's size. A reaction's values are those of the site where its path was followed, and its product may lie lower at another. A table of the fastest reaction's rates takes each method's own fastest at each temperature. But on a layer each reaction's way in from the gas was followed too, and gives the top where it's the harder step. A layer's loss counts from the intact layer, with any co-reactant apart. It's that of one of the better-held molecules, so a weaker one may go sooner, and the last ones later. A method that has no value for it is given r²SCAN+rVV10's in the fates. Those and the uptakes are a freshly dosed layer's, before any co-reactant. A star marks what is bound to the surface, and ·H a molecule or ligand that has taken up a hydrogen.", "rates": {"about": "Rates are by transition-state theory, from each named method's energies on r²SCAN+rVV10's structures, with a value for each temperature. The spread is the range of the methods' logarithms. rev-vdW-DF2 and optB88-vdW are close kin, so their agreement shows little. Gases are ideal, with their translation, rigid rotation, symmetry number and spin. Calculated vibrations are r²SCAN+rVV10's harmonic ones, of the whole molecule and of the surface's light atoms that it engages. A small imaginary one counts as real, and any under 50 cm⁻¹ is raised to that. Estimated vibrations come from a rule of ours, which turns a gas's rigid motions into soft vibrations and is fitted to calculated ones, so their prefactors are only typical ones. On 919 calculated states, most of them outside that fit, it misses the free energy's thermal part by 12% on average (about 13-fold in a rate at 280 °C), and by far more with bulky ligands, so it's shifted to match a like calculated state where there is one. For a bulky precursor that is bonded or reacting on an insulator's layer, that shift instead comes from fits of ours to how tightly its structure is held, made on about 4,000 calculated states. With each face left out in turn, they miss those states' thermal part by 5% on average (about threefold in a rate at 250 °C). They're less sure in the most crowded states, and at a top that is no saddle. On a conductor's layer the same fits are used, and are less sure, since they were made on insulators. They're corrected there by half of their mean miss on the clean face, for that precursor or else for others. Every site is taken to cover 0.2 nm², to match the calculated one, to ignore its neighbours and to trap each molecule that strikes it while it's empty. Desorption follows from that by detailed balance. “At once” marks a constant over kT/h, about 10¹³ s⁻¹, where this theory fails and no spread is given. A reaction's rate is how fast an unreacted site is converted for good, if that were its only reaction. A product can fall back until its by-product leaves, or until a further step uses it up, which is assumed to take a second. Only the time that a site spends unreacted is counted, so a rate can exceed that step's. A layer's group that leaves as a molecule counts as lost only once it's in the gas. An H atom that splits off an arriving molecule on a metal is assumed not to return. The rate includes the wait for a molecule, so it can't exceed the collisions, and methods that all reach that limit may still differ on the barrier. Tunnelling, other conformers and a weakly bound molecule's free gliding are left out, so the spread isn't the whole error. These are single steps on an ideal face, and not rates of growth.", "celsius": [150, 250, 350], "pressures_Pa": {"precursor": 10, "inhibitor": 100, "co-reactant": 100}}, "surfaces": {"Ru(0001)": {"is": "bare Ru(0001)", "work_function_eV": {"r²SCAN+rVV10": 5.15}}, "Ta₂O₅": {"is": "amorphous Ta₂O₅ with 4.7 OH per nm²", "note": "This is one patch of 1.3 nm² of one glass, whose sites differ from each other and from other patches'.", "slab's_band_edges_from_the_vacuum_eV": {"r²SCAN+rVV10": {"highest_filled": -6.63, "lowest_empty": -2.87}, "HSE06-D3(BJ)": {"highest_filled": -7.41, "lowest_empty": -2.54}}}}, "precursor_on_the_clean_surfaces": {"Ru(0001)": {"doubts": ["Some of these results are doubtful; see the notes after them."], "whole_molecule": {"shortest_distances_Å": {"its Ru to the face's Ru": 2.56, "its C to the face's Ru": 2.14}, "its_most_stretched_bond": "Ru–C, by 114%", "bader_charge_of_the_bound_molecule_e": -0.38, "binding_energy_eV": {"r²SCAN+rVV10": -3.15, "rev-vdW-DF2": -2.7, "optB88-vdW": -2.62, "spread": "0.53 eV (17%)"}, "vibrations": "calculated", "desorption": {"log10_prefactor_per_second_at_250_C": 18.1, "log10_rate_constant_per_second": {"r²SCAN+rVV10": [-20.3, -13.0, -8.0], "rev-vdW-DF2": [-15.0, -8.6, -4.3], "optB88-vdW": [-14.0, -7.9, -3.7], "spread": [6.3, 5.1, 4.3]}}}, "fastest_reaction_by_r²SCAN+rVV10_at_250_C": {"equation": "Ru(EtCp)₂ → C₁₄H₁₇Ru* + H*, by C–H scission", "doubts": ["Its top is the highest structure on the lowest way through all that DFT's search calculated, and may be no true saddle.", "Some of these results are doubtful; see the notes after them."], "sort": "scission of one of its C–H bonds", "lengths_at_its_top_Å": {"C–H, parting": 1.44}, "bader_charge_of_the_gas's_atoms_at_its_end_e": -0.59, "reaction_energy_eV": {"r²SCAN+rVV10": -3.94, "rev-vdW-DF2": -3.44, "optB88-vdW": -3.31, "spread": "0.63 eV (16%)"}, "vibrations": "calculated", "log10_prefactor_per_second_at_250_C": 13.0, "notes_on_the_results": {"doubts": ["An approximate top stands in for its transition state, so its rate is rough.", "On its path the molecule comes near its periodic image, so the values include that contact."]}}, "other_reactions": [{"equation": "Ru(EtCp)₂ → Ru(EtCp)* + EtCp*", "no_result": "DFT followed it, but its top, its product or its rate was unsound, so its values are left out. As calculated it wasn't clearly faster than those that are given, though it might be."}], "notes_on_the_results": {"doubts": ["The bound molecule comes within 2.3 Å of its periodic image, so its energy includes that contact.", "The bound molecule has a bond far longer than in the gas (Ru–C, by 114%), so it's only loosely called whole. Its binding, and the barriers that count from it, are those of a molecule that has already opened or partly come apart."]}}}, "inhibitor_on_the_clean_surfaces": {"Ru(0001)": {"whole_molecule": {"shortest_distances_Å": {"its O to the face's Ru": 2.15}, "its_most_stretched_bond": "O–H, by 4%", "bader_charge_of_the_bound_molecule_e": -0.04, "binding_energy_eV": {"r²SCAN+rVV10": -1.11, "rev-vdW-DF2": -0.92, "optB88-vdW": -0.95, "spread": "0.19 eV (17%)"}, "vibrations": "calculated", "desorption": {"log10_prefactor_per_second_at_250_C": 16.7, "log10_rate_constant_per_second": {"r²SCAN+rVV10": [4.2, 6.6, 8.2], "rev-vdW-DF2": [6.4, 8.4, 9.7], "optB88-vdW": [6.1, 8.1, 9.5], "spread": [2.2, 1.8, 1.5]}}}, "fastest_reaction_by_r²SCAN+rVV10_at_250_C": {"equation": "AcOH → OAc* + H*, by O–H scission", "doubts": ["Some of these results are doubtful; see the notes after them."], "sort": "scission of its O–H bond", "lengths_at_its_top_Å": {"O–H, parting": 1.25}, "bader_charge_of_the_gas's_atoms_at_its_end_e": -0.89, "vibrations": "calculated and estimated", "log10_prefactor_per_second_at_250_C": 12.8, "notes_on_the_results": {"doubts": ["Its reaction energy is that of a lower form of the product, to which no way was calculated."]}}, "other_reactions": [{"equation": "AcOH → C₂H₃O₂* + H*, by C–H scission", "doubts": ["Some of these results are doubtful; see the notes after them."], "notes_on_the_results": {"doubts": ["Its reaction energy is that of a lower form of the product, to which no way was calculated."]}}]}, "Ta₂O₅": {"whole_molecule": {"shortest_distances_Å": {"its O to the face's Ta": 2.16, "its H to the face's O": 1.44}, "its_most_stretched_bond": "O–H, by 10%", "bader_charge_of_the_bound_molecule_e": 0.02, "binding_energy_eV": {"r²SCAN+rVV10": -1.56, "rev-vdW-DF2": -1.42, "optB88-vdW": -1.59, "HSE06-D3(BJ)": -1.51, "ωB97M-V": -1.53, "spread": "0.17 eV (11%)"}, "vibrations": "calculated", "desorption": {"log10_prefactor_per_second_at_250_C": 18.1, "log10_rate_constant_per_second": {"r²SCAN+rVV10": [0.2, 3.6, 5.9], "rev-vdW-DF2": [1.8, 5.0, 7.1], "optB88-vdW": [-0.2, 3.3, 5.7], "HSE06-D3(BJ)": [0.8, 4.1, 6.3], "ωB97M-V": [0.5, 3.9, 6.2], "spread": [2.0, 1.7, 1.4]}}}, "fastest_reaction_by_r²SCAN+rVV10_at_250_C": {"equation": "OH* + AcOH → OAc* + H₂O (one of its paths)", "doubts": ["Its top is the highest structure on the lowest way through all that DFT's search calculated, and may be no true saddle.", "Its rate, and any one energy for its whole equation, let the by-product leave as the product takes its settled form, which has more bonds to the face. No barrier to that was searched for, so the rate is an upper limit.", "Some of these results are doubtful; see the notes after them."], "sort": "condensation of its O–H with the face's O–H group", "lengths_at_its_top_Å": {"O–H, parting": 1.18, "H–O, forming": 1.23, "Ta–O, forming": 2.1}, "reaction_energy_with_the_by_product_in_the_gas_eV": {"r²SCAN+rVV10": -0.31, "rev-vdW-DF2": -0.27, "optB88-vdW": -0.33, "HSE06-D3(BJ)": -0.28, "ωB97M-V": -0.33, "spread": "0.06 eV (19%)"}, "vibrations": "calculated and estimated", "log10_prefactor_per_second_at_250_C": 12.4, "notes_on_the_results": {"doubts": ["An approximate top stands in for its transition state, so its rate is rough."]}}, "other_reactions": [{"equation": "AcOH → OAc* + H*, by O–H scission", "notes_on_the_results": {"doubts": ["At 250 °C its product mostly falls back."]}}, {"equation": "OH* + AcOH → OAc* + H₂O (one of its paths)", "doubts": ["Some of these results are doubtful; see the notes after them."], "r²SCAN+rVV10": {"reaction_energy_with_the_by_product_in_the_gas_eV": -0.48}, "notes_on_the_results": {"doubts": ["Its top has no imaginary vibration among the atoms that were moved, so it's very flat, or needs more of the face to move.", "Its saddle is that of one stage of the reaction, and wasn't joined to the reactants and the product, so a higher one may lie on the way."]}}]}}, "inhibitor_layers": {"Ru(0001)": {"form": "a layer of C₂H₃O₂ from AcOH, held by O–Ru bonds (AcOH → C₂H₃O₂* + ½ H₂)", "molecules_in_the_cell": 12, "molecules_per_nm2": 7.6, "height_Å": 4.6, "bonds_to_the_face": {"O–Ru": {"for_each_molecule": 2.0, "mean_Å": 2.08}}, "share_of_the_face_hidden_from_above": 0.99, "widest_opening_from_above_Å": 0.4, "widest_opening_with_one_missing_Å": 2.1, "energy_of_adding_the_first_eV": {"r²SCAN+rVV10": -1.55, "rev-vdW-DF2": -1.35, "optB88-vdW": -1.44, "spread": "0.20 eV (13%)"}, "loss_by_heat": {"equation": "C₂H₃O₂* → C₂H₃O* + O*", "doubts": ["An acid's layer on a metal may also decompose by C–H scission, which wasn't searched, and so may go far sooner than this.", "Some of these results are doubtful; see the notes after them."], "reaction_energy_eV": {"r²SCAN+rVV10": 2.07, "rev-vdW-DF2": 2.01, "optB88-vdW": 2.04, "spread": "0.06 eV (3%)"}, "vibrations": "calculated and estimated", "log10_rate_of_crossing_its_top_per_molecule_per_second": {"r²SCAN+rVV10": [-19.1, -12.9, -8.7], "rev-vdW-DF2": [-18.3, -12.3, -8.2], "optB88-vdW": [-19.3, -13.0, -8.8], "spread": [1.0, 0.7, 0.6]}, "notes_on_the_results": {"doubts": ["By r²SCAN+rVV10 at 250 °C its product mostly falls back, so its rate of crossing is an upper limit on its decomposing by this path.", "In C₂H₃O₂* → C₂H₃O* + O* nothing was followed to the gas. Its products lie where the path ended, which may be far above their lowest places. So the molecule may decompose nearly as fast as it crosses that top."]}}, "loss_by_H₂": {"equation": "C₂H₃O₂* + H₂ → AcOH + H*", "doubts": ["Some of these results are doubtful; see the notes after them."], "reaction_energy_with_the_by_product_in_the_gas_eV": {"r²SCAN+rVV10": 1.78, "rev-vdW-DF2": 1.55, "optB88-vdW": 1.76, "spread": "0.23 eV (13%)"}, "vibrations": "calculated", "notes_on_the_results": {"doubts": ["This is of H₂'s binding. The face has rearranged under the bound molecule, in that 1 of its Ru–O bonds parted. The binding includes that, and no barrier to it was searched for."]}}}, "Ta₂O₅": {"form": "a layer of C₂H₃O₂ from AcOH, held by O–Ta bonds, in place of some of the face's OH (AcOH + OH* → C₂H₃O₂* + H₂O)", "molecules_in_the_cell": 5, "molecules_per_nm2": 3.9, "height_Å": 2.2, "bonds_to_the_face": {"O–Ta": {"for_each_molecule": 1.4, "mean_Å": 2.11}, "C–Ta": {"for_each_molecule": 0.4, "mean_Å": 2.54}}, "hydrogen_bonds": {"its O–H to the face's O": {"for_each_molecule": 0.2, "mean_Å": 1.62}}, "share_of_the_face_hidden_from_above": 0.69, "widest_opening_from_above_Å": 3.2, "widest_opening_with_one_missing_Å": 5.7, "energy_of_adding_the_first_eV": {"r²SCAN+rVV10": -0.51, "rev-vdW-DF2": -0.48, "optB88-vdW": -0.57, "HSE06-D3(BJ)": -0.61, "ωB97M-V": -0.53, "spread": "0.13 eV (25%)"}, "loss_by_heat": {"equation": "AcOH* → AcOH", "doubts": ["Some of these results are doubtful; see the notes after them."], "reaction_energy_with_the_by_product_in_the_gas_eV": {"r²SCAN+rVV10": 1.08, "rev-vdW-DF2": 0.96, "optB88-vdW": 1.15, "HSE06-D3(BJ)": 1.09, "ωB97M-V": 1.03, "spread": "0.19 eV (18%)"}, "vibrations": "calculated and estimated", "log10_rate_per_molecule_per_second": {"r²SCAN+rVV10": [2.5, 4.6, 6.0], "rev-vdW-DF2": [3.4, 5.3, 6.6], "optB88-vdW": [3.7, 5.6, 6.8], "HSE06-D3(BJ)": [3.1, 5.1, 6.5], "ωB97M-V": [3.4, 5.3, 6.6], "spread": [1.2, 1.0, 0.8]}, "notes_on_the_results": {"doubts": ["Its top has no imaginary vibration among the atoms that were moved, so it's very flat, or needs more of the face to move.", "Its saddle is very loose, or another motion's.", "The step AcOH* → AcOH uses up a cell's 1 remaining acidic H, so by itself it can take at most 1 of its 5 molecules, and only thins the layer.", "The layer is crowded, in that its weakest molecule gains up to 0.5 eV less than a lone one in r²SCAN+rVV10. Any one molecule's loss can relieve that, so a fast loss may only thin the layer."]}}, "loss_by_H₂": {"equation": "C₂H₃O₂* + H₂ → AcOH + H*", "doubts": ["Some of these results are doubtful; see the notes after them."], "reaction_energy_with_the_by_product_in_the_gas_eV": {"r²SCAN+rVV10": 1.75, "rev-vdW-DF2": 1.68, "optB88-vdW": 1.84, "HSE06-D3(BJ)": 1.48, "ωB97M-V": 1.64, "spread": "0.36 eV (21%)"}, "vibrations": "calculated", "notes_on_the_results": {"doubts": ["This is of H₂'s binding. The face has rearranged under the bound molecule, in that 1 of its Ta–O bonds parted. The binding includes that, and no barrier to it was searched for.", "The layer is crowded, in that its weakest molecule gains up to 0.5 eV less than a lone one in r²SCAN+rVV10. Any one molecule's loss can relieve that, so a fast loss may only thin the layer."]}}}}, "precursor_on_a_full_layer": {"Ru(0001)": {"cell": "1.57 nm², with 184 atoms in the slab and its layer, 2×2 k-points and a cutoff of 540 eV", "not_searched": ["The clean face's reaction Ru(EtCp)₂ → Ru(EtCp)* + EtCp* wasn't searched here."], "whole_molecule": {"shortest_distances_Å": {"its H to an inhibitor's H": 2.17}, "height_of_its_Ru_above_the_undisturbed_layer's_highest_heavy_atom_Å": 4.9, "bader_charge_of_the_bound_molecule_e": 0.01, "binding_energy_eV": {"r²SCAN+rVV10": -0.53, "rev-vdW-DF2": -0.42, "optB88-vdW": -0.63, "spread": "0.21 eV (40%)"}, "vibrations": "estimated", "desorption": {"log10_rate_constant_per_second": {"r²SCAN+rVV10": ["at once", "at once", "at once"], "rev-vdW-DF2": ["at once", "at once", "at once"], "optB88-vdW": [12.0, "at once", "at once"]}}}}, "Ta₂O₅": {"note": "These take the layer as given, though r²SCAN+rVV10 doesn't show it to stay at 150 or 250 or 350 °C.", "not_searched": ["The layer leaves no site for exchange of its EtCp with the face's O–H.", "The clean face's reaction Ru(EtCp)₂ → Ru(EtCp)* + EtCp* wasn't searched here."], "whole_molecule": {"shortest_distances_Å": {"its Ru to an inhibitor's H": 2.94}, "height_of_its_Ru_above_the_undisturbed_layer's_highest_heavy_atom_Å": 0.1, "bader_charge_of_the_bound_molecule_e": 0.04, "binding_energy_eV": {"r²SCAN+rVV10": -0.84, "rev-vdW-DF2": -0.71, "optB88-vdW": -1.09, "HSE06-D3(BJ)": -0.91, "ωB97M-V": -0.94, "spread": "0.38 eV (45%)"}, "vibrations": "estimated", "desorption": {"log10_prefactor_per_second_at_250_C": 18.2, "log10_rate_constant_per_second": {"r²SCAN+rVV10": [9.5, 11.2, 12.3], "rev-vdW-DF2": [11.1, 12.5, "at once"], "optB88-vdW": [6.6, 8.9, 10.4], "HSE06-D3(BJ)": [8.7, 10.6, 11.8], "ωB97M-V": [8.4, 10.3, 11.5], "spread": [4.5, 3.6, null]}}}, "fastest_reaction_by_r²SCAN+rVV10_at_250_C": {"equation": "[C₂H₃O₂]H* + Ru(EtCp)₂ → [C₂H₃O₂]Ru(EtCp)* + EtCpH, where the inhibitor's group is in square brackets", "sort": "an attack at the inhibitor's own O–H", "lengths_at_its_top_Å": {"O–H, parting": 2.11, "H–C, forming": 1.11, "Ru–O, forming": 2.94}, "reaction_energy_with_the_by_product_in_the_gas_eV": {"r²SCAN+rVV10": 0.99, "rev-vdW-DF2": 1.08, "optB88-vdW": 0.78, "HSE06-D3(BJ)": 1.07, "ωB97M-V": 0.92, "spread": "0.30 eV (30%)"}, "desorption_barrier_of_the_by_product_eV": {"r²SCAN+rVV10": 0.79, "rev-vdW-DF2": 0.82, "optB88-vdW": 0.96, "HSE06-D3(BJ)": 0.69, "ωB97M-V": 0.62, "spread": "0.34 eV (43%)"}, "vibrations": "calculated and estimated", "log10_prefactor_per_second_at_250_C": 13.8, "notes_on_the_results": {"doubts": ["The search met a form of the layer that lies 0.53 eV below the one that it was given, and its energies count from that."]}}}}, "precursor_on_a_layer_with_one_molecule_missing": {"Ru(0001)": {"cell": "1.57 nm², with 177 atoms in the slab and its layer, 2×2 k-points and a cutoff of 540 eV", "not_searched": ["The clean face's reaction Ru(EtCp)₂ → Ru(EtCp)* + EtCp* wasn't searched here."], "whole_molecule": {"shortest_distances_Å": {"its C to an inhibitor's H": 2.59}, "height_of_its_Ru_above_the_undisturbed_layer's_highest_heavy_atom_Å": 3.4, "bader_charge_of_the_bound_molecule_e": 0.01, "binding_energy_eV": {"r²SCAN+rVV10": -0.65, "rev-vdW-DF2": -0.53, "optB88-vdW": -0.81, "spread": "0.28 eV (43%)"}, "vibrations": "estimated", "desorption": {"log10_rate_constant_per_second": {"r²SCAN+rVV10": [11.8, "at once", "at once"], "rev-vdW-DF2": ["at once", "at once", "at once"], "optB88-vdW": [10.0, 11.6, 12.6]}}}, "fastest_reaction_by_r²SCAN+rVV10_at_250_C": {"equation": "Ru(EtCp)₂ → C₁₄H₁₇Ru* + H*, by C–H scission", "doubts": ["Some of these results are doubtful; see the notes after them."], "sort": "scission of one of its C–H bonds", "lengths_at_its_top_Å": {"C–H, parting": 1.65}, "reaction_energy_eV": {"r²SCAN+rVV10": -0.19, "rev-vdW-DF2": 0.27, "optB88-vdW": 0.11, "spread": "0.46 eV (242%)"}, "vibrations": "estimated", "log10_prefactor_per_second_at_250_C": 12.3, "notes_on_the_results": {"doubts": ["By r²SCAN+rVV10 at 250 °C its H could return within a second, so its rate holds only if that H is carried off."]}}}}, "comparison": {"about": "These are calculated steps on ideal slabs, and no forecast of whether or where a film grows, even where the methods agree. A rule that we built on such steps called 22 of 50 published cases of selective deposition rightly (44%), where always saying “no selectivity” gets 25. What follows comes from the same states as the rates above. The precursor's uptake is how often an empty site gains it for at least a second. Where the bound molecule stays that long, every collision is assumed to count, less any that a calculated saddle before that state turns back. Otherwise it's the collisions times the chance of its likeliest reaction that leaves its central atom there. It has a range where a product can fall back or carry that atom off, or where the whole molecule, if it ignored its neighbours, would fill most sites but leaves within a second, as the further step that uses that state up takes a second or no time. Where r²SCAN+rVV10 has a by-product leave within that second, its calculated exit is the further step, and gives no range. By our own criterion the inhibitor stays where a lone molecule takes the layer's form within 100 s at 100 Pa, and then can't return to the gas within a second. A form that loses an H to a metal, or an acidic one to a bare metallic nitride's N or a metal's adsorbed O (whose hop to the metal is assumed), stays instead unless it's over 0.2 eV uphill in free energy, with that H adsorbed or gone as H₂ at 0.1 Pa, and always where we lack the H's energy. The layer is then taken to be complete, unless heat removes one of its molecules, or takes one over the top of a scission on a metal (other than a β hydrogen's), within a second, which may only thin it, and the precursor then has no rate. Nor has it where a form that wouldn't last crosses such a top, or loses one of two fragments other than H, sooner than it returns to the gas. Otherwise, where no form stays the surface is taken to be clean, though a few molecules may still break there, and where only another form does, whose layer wasn't calculated, the precursor has no rate. A layer is full by our own cut-off on what a further molecule gains, and a missing molecule's site is as it was before the inhibitor came. Further bonds, cross-links and reactions of a molecule's leftover ligands are left out, and only a few sorts of loss were searched. A form that has given off a by-product is assumed not to return, though on a hydroxylated oxide it might, by taking a neighbouring OH's proton.", "the_inhibitor's_fate": {"Ru(0001)": {"note": "These leave out a possible way of decomposing, which wasn't searched.", "r²SCAN+rVV10": ["stays", "stays", "stays"], "rev-vdW-DF2": ["stays", "stays", "stays"], "optB88-vdW": ["stays", "stays", "stays"]}, "Ta₂O₅": {"r²SCAN+rVV10": ["is thinned by heat", "is thinned by heat", "is thinned by heat"], "rev-vdW-DF2": ["is thinned by heat", "is thinned by heat", "is thinned by heat"], "optB88-vdW": ["is thinned by heat", "is thinned by heat", "is thinned by heat"], "HSE06-D3(BJ)": ["is thinned by heat", "is thinned by heat", "is thinned by heat"], "ωB97M-V": ["is thinned by heat", "is thinned by heat", "is thinned by heat"]}}, "log10_of_the_precursor's_uptake_on_Ru(0001)_over_that_on_Ta₂O₅": {"without the inhibitor": {"r²SCAN+rVV10": ["0.0 to 10.2", 8.6, 8.0], "rev-vdW-DF2": [11.0, 9.8, 9.2], "optB88-vdW": ["0.0 to 6.9", "0.0 to 5.8", 5.7], "spread": [11.0, 9.8, 3.5]}}, "at_250_C": {"the inhibitor": "By r²SCAN+rVV10, on Ru(0001) the inhibitor stays, and on Ta₂O₅ it is thinned by heat. On Ru(0001) the layer may decompose far sooner than calculated, by a scission that wasn't searched. On Ta₂O₅ heat removes a better-held molecule of the layer in very roughly 10^-5 s (AcOH* → AcOH, +1.1 eV), but that uses up the acidic H, and so only thins it. What that leaves can differ from the calculated gap. The film's own surface is like Ru(0001), so in this model further doses of the inhibitor would fare on the film as they do there.", "without the inhibitor": "By r²SCAN+rVV10, on Ru(0001) the precursor binds by 3.2 eV and stays, and is assumed to be taken up at every collision, which is an upper limit, as any barrier on its way in is left out. On Ru(0001) its bound state already has a bond far longer than in the gas, and so is partly reacted. On Ta₂O₅ the precursor is taken up by reacting (O–H* + Ru(EtCp)₂ → O–Ru(EtCp)* + EtCpH), at about 10^-4 s⁻¹. Its calculated uptake is at least tenfold faster on Ru(0001) by r²SCAN+rVV10 and rev-vdW-DF2, but left undecided between the two by optB88-vdW."}}, "run_times": {"about": "Measured hours of all the calculations that this pair draws on, most of which other records share. A card is a GPU.", "programs": ["dft", "dft", "PET-MAD-S 1.6.0", "dft-python", "simple-dftd3 1.7"], "r²SCAN+rVV10": {"core_hours": 2626.71, "card_hours": 0.85}, "rev-vdW-DF2": {"core_hours": 230.19}, "optB88-vdW": {"core_hours": 233.74}, "HSE06-D3(BJ)": {"core_hours": 30.87, "card_hours": 0.28}, "ωB97M-V": {"core_hours": 114.53, "card_hours": 0.74}, "searches, and other runs": {"core_hours": 923.34, "card_hours": 0.33}}}